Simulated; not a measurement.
{"formula": "NaTlOsBr6", "space_group": "P-31c", "property": "electric field gradients and quadrupole couplings", "method": {"name": "r²SCAN+rVV10", "program": "dft", "known_error": "These runs use the DFT code's usual PAW data, as the ground state did."}, "notes": ["The gradients are for atoms at rest. Vzz is the tensor's principal value of largest size. A coupling is the size of eQVzz/h, for the isotope's tabulated quadrupole moment Q (Stone, IAEA, INDC(NDS)-0833, 2021).", "Spin–orbit coupling is left out, which can move the gradients at and beside Tl and Os. In our tests it moved some heavy elements' by next to nothing, and Bi's in Bi₂Se₃ by over half.", "We haven't compared a gradient at Tl and Os with measurement, so the known error doesn't cover it.", "The gradients are those of the magnetic state, whose order, uneven filling of the orbitals or slight distortion can give a site a gradient or an asymmetry that the structure's symmetry forbids. Where it makes a site's atoms differ, the largest is given. An NQR line leaves out the hyperfine field of that order, which would split it.", "The gradient at Os depends on how its open d shell is filled, which spin–orbit coupling, left out here, can change. In our tests on four salts of Fe with nearly degenerate d orbitals, the splittings were mostly 1.6 to 3 times too large.", "The remaining notes are on the crystal's structure and ground state.", "Without a U, the gap in r²SCAN+rVV10 of a compound with moments on an open d shell can be several times too narrow.", "With spin–orbit coupling a gap in r²SCAN+rVV10 is usually too narrow, so it needn't be nearer the real one than the gap without.", "The magnetic orders were compared without spin–orbit coupling, which is strong on Os, and can change which is lowest.", "r²SCAN+rVV10 can choose the wrong magnetic order, or give one to a crystal that really has none."], "structure": {"cell": {"a": 7.168, "c": 12.789}, "sites": [["Na", "2c", "1/3", "2/3", 0.25], ["Tl", "2b", 0, 0, 0], ["Os", "2d", "2/3", "1/3", 0.25], ["Br", "12i", 0.043, 0.3949, 0.6352]], "relaxed_in": "r²SCAN+rVV10", "starting_structure": "a calculated one from the Alexandria database"}, "values": {"sites": {"Na": {"Vzz_1e21_V_per_m2": 0.37, "asymmetry": 0.0, "isotope": "23Na", "quadrupole_coupling_size_MHz": 0.934, "highest_NQR_line_MHz": 0.467}, "Tl": {"Vzz_1e21_V_per_m2": 0.183, "asymmetry": 0.0}, "Os": {"Vzz_1e21_V_per_m2": -37.0, "asymmetry": 0.0, "Vzz_axis": "along c", "isotope": "189Os", "quadrupole_coupling_size_MHz": 769, "highest_NQR_line_MHz": 385}, "Br": {"Vzz_1e21_V_per_m2": 38.1, "asymmetry": 0.32, "isotope": "79Br", "quadrupole_coupling_size_MHz": 284, "highest_NQR_line_MHz": 145}}}, "ground_state": {"method": "r²SCAN+rVV10", "program": "dft", "energy_above_hull_meV_per_atom": 75, "magnetic_order": "antiferromagnetic"}, "run_times": {"this_property": ["r²SCAN+rVV10 single point with electric field gradients (18 atoms, 75 k-points, spin-polarised): 3.7 min on 4 vCPUs (Intel Xeon)."]}}